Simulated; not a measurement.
{"material": "amorphous SiO₂/largely crystalline HfO₂ with an oxide layer of 75% Li and 25% Th", "family": "dipole layers between amorphous silica and largely crystalline hafnia", "design": {"dopant": "Th", "codopant": "Li", "share": 75}, "added_cations_1e14_per_cm2": {"Li": 5.44, "Th": 1.81}, "method": "Learned potentials made this structure. NEP89 quenched the two films, and PET-MAD relaxed them, and then, with every mass set to 25 u, melted the middle of the stack at 5000 K, held it at 3200 K for 4.5 ps, cooled it to 1400 K in 9 ps and then to 100 K, and relaxed it. r²SCAN at 500 eV (PAW, Γ point, dipole correction) then relaxed it for up to 12 steps, towards 0.12 eV/Å. Atoms tagged 0 stayed where the potentials put them, and those tagged 2 moved as one body. The undoped stacks' and crystalline oxides' values were calculated beforehand in the DFT code, with the same PAW files. A threshold shift is the vacuum step of a blank, which is the same stack with a layer of HfO₂, less this stack's.", "check_against_measurements": "This method missed its check: for six elements, differences between mean shifts were 0.32 V off, where 0.25 was allowed and predicting no change gives 0.44. That supports a large change's direction, and not its size. The other quantities are unchecked. No measured shift was compared for Li. No measured shift was compared for Th.", "limits": "There is no silicon channel, gate metal or fixed charge, and the layer was put at the interface by hand. The potentials have no explicit long-range electrostatics. PET-MAD's energies favour large dipoles more than r²SCAN's do, so it probably exaggerates differences between layers. The slab's free faces can set its gap. The melt's height is fixed by an assumed volume for each oxide, which the added thickness mostly repeats.", "note": "This is one small glass. Its step scatters from glass to glass by 0.6 to 1.2 V, depending on the layer, so only the mean of many is a prediction. A state's shares are as the DFT code divides it among the atoms, and another division would give other shares.", "zero_of_the_shifts": "The blank only adds HfO₂ to HfO₂, which should shift nothing, yet its vacuum step lies 0.26 ± 0.05 V from that of the stack with no layer, for an unknown cause. So the zero of these shifts is unsure by about that much, and those from the blank were mostly more negative than the measured ones.", "threshold_shift_of_all_cells_V": {"mean": -0.895, "standard_error": 0.072, "cells": 128, "mean_from_the_stack_with_no_layer": -0.631}, "r2SCAN": {"vacuum_step_hafnia_less_silica_eV": -0.977, "slab_gap_eV": 4.033, "highest_filled_state_shares": {"O": 0.94, "Si": 0.0, "Hf": 0.05, "Th": 0.0, "Li": 0.01}, "lowest_empty_state_shares": {"O": 0.39, "Si": 0.0, "Hf": 0.61, "Th": 0.0, "Li": 0.0}, "threshold_shift_V": -0.929, "largest_force_left_eV_per_angstrom": 0.091, "dopants": {"Li": {"effective_coordination_number": 3.01, "oxygen_bond_angstrom": 1.987, "share_of_its_oxygens_on_Si": 0.72, "share_of_its_oxygens_on_Hf": 0.44}, "Th": {"effective_coordination_number": 5.9, "oxygen_bond_angstrom": 2.337, "share_of_its_oxygens_on_Si": 0.54, "share_of_its_oxygens_on_Hf": 0.46}}, "Si_O_Si_bridges": 42, "oxygens_on_one_Si": 12, "O_O_bonds": 0}, "structure_from_the_learned_potentials": {"cell_angstrom": [10.5, 10.5, 28.0], "elements": "O O O O O Si O Si O O O O Si O Si O Si O Si O O O O Si O Si Si Si O Si O O O Si O Si Si O Si Si O O Si O O Si O Si O O O O O O O Si Si O O O O Si O O O O O O Si O O Si O Hf O O O O Hf Hf O O Hf O O Hf O O Hf O Hf O O O O O Hf O Hf O O O O O O O Hf O O O Hf Hf Hf O O Hf O Hf Hf O O O Hf Hf Hf O O O O O O Hf Hf Hf O O Hf O O O O O O Hf O O O Th O Li O Li Li Li Li O Th Li O", "tags": "000101110101011001100000000101101110000000101101110011000101111110111101122221211211221121212222121122221221211221121212221111222112111211111212111111111111111", "positions_angstrom": [[1.98, 3.914, 8.035], [7.871, 2.614, 8.153], [5.545, 5.747, 6.657], [0.701, 7.0, 14.241], [4.013, 0.08, 6.077], [2.264, 0.48, 11.828], [0.664, 2.981, 12.119], [0.616, 4.518, 11.788], [9.98, 6.447, 5.275], [7.245, 5.359, 12.84], [4.756, 4.007, 8.424], [4.91, 6.447, 12.584], [0.583, 4.335, 8.764], [5.06, 7.906, 10.378], [1.341, 5.501, 14.264], [0.914, 9.46, 9.014], [7.845, 2.907, 6.538], [6.015, 5.284, 10.396], [2.052, 10.484, 9.57], [8.814, 4.104, 6.016], [8.344, 1.584, 5.702], [6.611, 7.559, 8.334], [1.002, 4.284, 5.621], [5.262, 9.753, 6.693], [1.362, 9.98, 6.5], [8.335, 0.04, 6.225], [10.143, 5.045, 6.115], [10.317, 7.805, 15.324], [5.351, 8.254, 6.069], [8.342, 4.314, 12.22], [6.976, 9.634, 10.122], [2.798, 0.661, 8.328], [8.194, 10.202, 12.519], [6.204, 6.346, 13.605], [3.574, 1.152, 12.524], [9.176, 7.733, 5.913], [5.084, 4.227, 6.855], [10.095, 8.07, 7.21], [2.203, 3.553, 6.447], [0.196, 9.522, 7.566], [6.27, 3.27, 6.287], [4.989, 9.603, 8.28], [4.916, 2.088, 12.198], [9.394, 0.018, 7.48], [8.52, 1.194, 10.304], [4.74, 4.311, 9.98], [2.123, 1.965, 6.142], [5.004, 6.434, 10.984], [6.15, 1.135, 11.688], [5.267, 2.93, 13.494], [6.756, 10.362, 6.564], [8.835, 9.25, 5.296], [6.646, 5.425, 17.913], [0.35, 4.27, 14.567], [10.26, 2.956, 8.937], [2.582, 0.539, 6.729], [6.294, 7.138, 6.786], [2.778, 9.702, 10.832], [7.734, 7.048, 6.106], [9.693, 5.233, 12.108], [8.226, 3.704, 10.674], [7.471, 0.289, 11.203], [8.504, 3.19, 13.359], [2.512, 5.5, 15.367], [1.638, 1.244, 10.503], [10.331, 5.324, 7.718], [4.519, 3.019, 10.884], [0.923, 4.997, 10.216], [8.734, 2.613, 9.549], [3.694, 5.582, 10.38], [3.7, 4.014, 6.038], [5.946, 8.726, 9.29], [6.921, 2.265, 17.087], [1.879, 7.364, 21.197], [5.376, 0.681, 22.725], [0.128, 0.994, 20.899], [5.375, 3.488, 22.663], [8.874, 4.98, 19.229], [8.879, 2.114, 21.192], [5.252, 1.086, 17.172], [9.017, 6.891, 15.67], [1.876, 0.681, 22.72], [3.642, 9.002, 18.521], [3.507, 10.343, 16.96], [5.38, 8.741, 22.671], [5.38, 7.365, 21.202], [3.625, 7.668, 16.962], [1.925, 10.074, 18.87], [3.629, 10.029, 22.296], [1.927, 7.551, 19.001], [0.13, 10.031, 22.295], [5.369, 2.639, 19.054], [3.628, 0.995, 20.905], [8.879, 5.928, 22.722], [5.374, 5.927, 22.725], [7.132, 8.773, 20.72], [1.786, 1.058, 17.322], [0.128, 6.247, 20.903], [8.89, 1.482, 17.107], [6.748, 7.826, 13.822], [1.877, 5.927, 22.718], [3.628, 6.248, 20.902], [1.875, 3.488, 22.658], [7.128, 6.249, 20.91], [5.63, 5.749, 15.018], [3.622, 3.517, 20.708], [0.126, 4.777, 22.287], [3.627, 2.341, 17.04], [0.128, 8.768, 20.717], [0.23, 2.516, 16.977], [0.004, 3.905, 18.537], [3.624, 4.778, 22.289], [5.377, 2.113, 21.196], [8.884, 2.328, 19.045], [1.761, 1.118, 15.306], [7.13, 10.031, 22.301], [7.744, 10.268, 17.339], [1.877, 2.113, 21.189], [6.983, 8.909, 18.589], [1.882, 8.739, 22.666], [8.877, 3.489, 22.661], [0.123, 3.519, 20.704], [2.09, 6.218, 17.326], [5.3, 6.529, 16.888], [0.326, 8.885, 18.556], [10.36, 0.053, 17.562], [7.126, 3.522, 20.71], [7.128, 0.998, 20.911], [8.88, 8.74, 22.674], [1.767, 5.356, 12.639], [5.387, 10.212, 18.683], [7.126, 4.778, 22.294], [7.257, 3.637, 18.594], [3.504, 3.547, 18.638], [8.891, 7.858, 18.848], [8.883, 0.682, 22.722], [8.601, 6.121, 17.504], [1.864, 2.296, 19.039], [5.337, 7.642, 19.005], [8.649, 4.079, 16.938], [0.732, 8.027, 16.691], [3.637, 8.771, 20.715], [0.12, 5.654, 17.402], [8.88, 7.367, 21.202], [9.786, 9.167, 14.67], [1.871, 4.786, 18.781], [6.871, 7.852, 16.861], [0.149, 1.978, 14.094], [3.986, 5.165, 17.565], [9.048, 4.512, 15.063], [8.711, 1.21, 15.137], [3.498, 0.316, 14.955], [2.146, 6.373, 10.958], [10.025, 9.52, 12.792], [4.371, 4.249, 14.571], [5.673, 0.358, 15.35], [7.512, 9.585, 14.884], [6.99, 2.408, 14.233], [1.086, 0.14, 12.838]]}, "structure_after_r2SCAN": {"cell_angstrom": [10.5, 10.5, 28.0], "elements": "O O O O O Si O Si O O O O Si O Si O Si O Si O O O O Si O Si Si Si O Si O O O Si O Si Si O Si Si O O Si O O Si O Si O O O O O O O Si Si O O O O Si O O O O O O Si O O Si O Hf O O O O Hf Hf O O Hf O O Hf O O Hf O Hf O O O O O Hf O Hf O O O O O O O Hf O O O Hf Hf Hf O O Hf O Hf Hf O O O Hf Hf Hf O O O O O O Hf Hf Hf O O Hf O O O O O O Hf O O O Th O Li O Li Li Li Li O Th Li O", "tags": "000101110101011001100000000101101110000000101101110011000101111110111101122221211211221121212222121122221221211221121212221111222112111211111212111111111111111", "positions_angstrom": [[1.98, 3.914, 8.035], [7.871, 2.614, 8.153], [5.545, 5.747, 6.657], [0.964, 7.157, 14.088], [4.013, 0.08, 6.077], [2.283, 0.534, 11.814], [0.734, 3.095, 12.018], [0.693, 4.638, 11.728], [9.98, 6.447, 5.275], [7.322, 5.547, 12.692], [4.756, 4.007, 8.424], [4.906, 6.443, 12.562], [0.583, 4.335, 8.764], [5.093, 7.947, 10.396], [1.568, 5.646, 14.111], [0.914, 9.46, 9.014], [7.845, 2.907, 6.538], [6.01, 5.31, 10.366], [2.047, 10.496, 9.573], [8.814, 4.104, 6.016], [8.344, 1.584, 5.702], [6.611, 7.559, 8.334], [1.002, 4.284, 5.621], [5.262, 9.753, 6.693], [1.362, 9.98, 6.5], [8.335, 0.04, 6.225], [10.143, 5.045, 6.115], [10.435, 7.82, 15.142], [5.351, 8.254, 6.069], [8.42, 4.463, 12.169], [7.004, 9.677, 10.058], [2.798, 0.661, 8.328], [8.194, 10.244, 12.438], [6.246, 6.425, 13.529], [3.604, 1.199, 12.506], [9.176, 7.733, 5.913], [5.084, 4.227, 6.855], [10.095, 8.07, 7.21], [2.203, 3.553, 6.447], [0.196, 9.522, 7.566], [6.27, 3.27, 6.287], [4.989, 9.603, 8.28], [4.94, 2.148, 12.169], [9.394, 0.018, 7.48], [8.528, 1.253, 10.293], [4.726, 4.353, 9.964], [2.123, 1.965, 6.142], [5.007, 6.46, 10.966], [6.136, 1.179, 11.6], [5.32, 2.992, 13.452], [6.756, 10.362, 6.564], [8.835, 9.25, 5.296], [6.837, 5.535, 17.752], [0.544, 4.452, 14.433], [10.26, 2.956, 8.937], [2.582, 0.539, 6.729], [6.294, 7.138, 6.786], [2.769, 9.727, 10.843], [7.734, 7.048, 6.106], [9.78, 5.369, 12.042], [8.284, 3.796, 10.645], [7.462, 0.338, 11.138], [8.589, 3.396, 13.356], [2.744, 5.595, 15.206], [1.659, 1.281, 10.476], [10.331, 5.324, 7.718], [4.489, 3.071, 10.875], [0.951, 5.083, 10.147], [8.739, 2.667, 9.544], [3.697, 5.646, 10.315], [3.7, 4.014, 6.038], [5.962, 8.74, 9.28], [7.089, 2.417, 16.867], [2.066, 7.475, 21.007], [5.564, 0.792, 22.534], [0.316, 1.105, 20.708], [5.562, 3.599, 22.472], [9.054, 5.089, 19.063], [9.067, 2.225, 21.002], [5.428, 1.223, 17.031], [9.231, 6.754, 15.422], [2.064, 0.792, 22.529], [3.814, 9.129, 18.337], [3.689, 10.492, 16.812], [5.567, 8.852, 22.48], [5.567, 7.476, 21.011], [3.806, 7.801, 16.778], [2.088, 10.171, 18.678], [3.817, 10.14, 22.106], [2.108, 7.66, 18.815], [0.317, 10.142, 22.104], [5.554, 2.72, 18.865], [3.815, 1.106, 20.714], [9.066, 6.039, 22.532], [5.561, 6.038, 22.534], [7.32, 8.884, 20.529], [1.945, 1.164, 17.144], [0.315, 6.358, 20.712], [9.038, 1.582, 16.939], [6.673, 7.941, 13.761], [2.064, 6.038, 22.527], [3.815, 6.359, 20.712], [2.062, 3.599, 22.467], [7.315, 6.36, 20.719], [5.788, 5.76, 14.945], [3.809, 3.628, 20.517], [0.313, 4.888, 22.096], [3.828, 2.501, 16.829], [0.315, 8.879, 20.526], [0.387, 2.607, 16.782], [0.172, 4.011, 18.345], [3.812, 4.889, 22.098], [5.564, 2.224, 21.005], [9.053, 2.426, 18.866], [1.968, 1.28, 15.149], [7.317, 10.142, 22.11], [7.862, 10.407, 17.183], [2.064, 2.224, 20.998], [7.161, 9.016, 18.415], [2.069, 8.85, 22.476], [9.064, 3.6, 22.47], [0.31, 3.63, 20.513], [2.275, 6.327, 17.174], [5.487, 6.66, 16.756], [0.489, 8.989, 18.37], [10.513, 0.152, 17.388], [7.314, 3.633, 20.519], [7.316, 1.11, 20.72], [9.067, 8.851, 22.484], [1.907, 5.471, 12.482], [5.56, 10.308, 18.518], [7.314, 4.889, 22.103], [7.435, 3.753, 18.407], [3.689, 3.657, 18.449], [9.072, 7.968, 18.691], [9.07, 0.793, 22.531], [8.784, 6.239, 17.348], [2.064, 2.392, 18.848], [5.525, 7.746, 18.808], [8.857, 4.177, 16.797], [0.814, 8.105, 16.522], [3.824, 8.882, 20.524], [0.312, 5.766, 17.265], [9.067, 7.478, 21.012], [9.801, 9.147, 14.523], [2.054, 4.872, 18.596], [7.139, 7.924, 16.697], [0.279, 2.166, 14.04], [4.177, 5.315, 17.452], [9.246, 4.804, 14.92], [8.865, 1.271, 14.98], [3.703, 0.571, 14.757], [2.144, 6.507, 10.782], [10.046, 9.665, 12.709], [4.45, 4.308, 14.595], [5.813, 0.537, 15.189], [7.582, 9.712, 14.717], [7.081, 2.594, 14.285], [1.082, 0.249, 12.806]]}, "run_times": ["melt and quench of 2 cells with the learned potential PET-MAD, 64 runs (159 atoms): 2,558 to 6,768 s each on 4 vCPUs (AMD EPYC, Intel Xeon).", "r²SCAN relaxation, 128 runs (159 atoms): 116 to 1,027 s each on 16 vCPUs (AMD EPYC, Intel Xeon).", "HSE06 single point, 4 runs (159 atoms): 545 to 753 s each on 16 vCPUs (Intel Xeon)."]}